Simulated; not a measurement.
{"formula": "FeRhPt6", "space_group": "P4/mmm", "property": "magnetic moments under pressure", "method": {"name": "r²SCAN, from cells of slightly less and more volume with the shape and atoms relaxed, at 0 K", "program": "dft", "known_error": "In our tests of r²SCAN on three strongly magnetic metals, the net moment's fall with pressure was within 12% of the measured one in two of them, but three times too small in YFe₂, and in 29 crystals whose d ln m/d ln V was 1 or more, another meta-GGA found no magnetic order in half, and typically differed by a factor of two in the rest."}, "notes": ["The values leave out spin–orbit coupling.", "The remaining notes are on the crystal's structure and ground state.", "r²SCAN puts the magnetic metals Cr, Fe and Co too low in energy beside many of their compounds, so one that has been made can seem unstable, most of all where that element is among its competing phases.", "The magnetic orders were compared without spin–orbit coupling, which is strong on Rh, and can change which is lowest.", "r²SCAN can give a metal moments that are too large, or that the real one lacks, and can choose the wrong order."], "values": {"log_moment_slope_with_log_volume": 1.17, "hydrostatic_bulk_modulus_GPa": 252}, "structure": {"cell": {"a": 5.529, "c": 3.884}, "sites": [["Fe", "1a", 0, 0, 0], ["Rh", "1c", 0.5, 0.5, 0], ["Pt", "2f", 0, 0.5, 0], ["Pt", "4k", 0.2473, 0.2473, 0.5]], "relaxed_in": "r²SCAN", "starting_structure": "a calculated one from the Alexandria database"}, "ground_state": {"method": "r²SCAN", "program": "dft", "energy_above_hull_meV_per_atom": 32, "magnetic_order": "ferromagnetic"}, "notes_on_the_results": {"notes": ["With 2% less and more volume (steps of 0.02 in ln V), and the shape and atoms relaxed, in the same magnetic order, the pressure changes by +5.31 and −4.78 GPa, which is a bulk modulus of 252 GPa. Each 1% of volume changes a by 0.33% and c by 0.34%.", "The integral of the spin density's size, which is 0.92 μB per atom, changes by −2.40% when squeezed and by +2.26% when stretched, so d ln m/d ln V is 1.17. The net moment changes by −0.154 and +0.143 μB per formula unit."]}, "run_times": {"this_property": ["r²SCAN relaxation in a fixed cell, 7 runs (8 atoms, 784 k-points, spin-polarised): from 8 s to 29 s (both of those: 1 step) on 16 vCPUs, summing to 2.2 min."]}}